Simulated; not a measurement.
{"formula": "C5H3Br2N", "space_group": "Pnma", "property": "band gap", "method": {"name": "HSE06, without phonons or spin–orbit coupling, but for the values that name the coupling", "program": "dft", "known_error": "In our tests on crystals of molecules or rare-gas atoms, HSE06's gap was 2 to 4.6 eV narrower than our G₀W₀'s and 3.8 narrower than one measured band gap, though 0.3 above one edge of absorption."}, "notes": ["HSE06's band edges were sought on its k-mesh, at points where the ground state's bands lie at or near their edges, and where its own levels pointed to a narrower gap. So a place that symmetry doesn't fix is usually taken from those bands, and is only rough.", "Coordinates of k are in the reciprocal axes of the conventional cell."], "structure": {"cell": {"a": 6.053, "b": 6.413, "c": 15.757}, "sites": [["C", "4c", 0.0617, 0.25, 0.0064], ["C", "4c", 0.1726, 0.25, 0.9293], ["C", "4c", 0.1861, 0.25, 0.0803], ["C", "4c", 0.4016, 0.25, 0.9272], ["C", "4c", 0.414, 0.25, 0.0713], ["H", "4c", 0.1073, 0.25, 0.1419], ["H", "4c", 0.3823, 0.25, 0.4914], ["H", "4c", 0.493, 0.25, 0.868], ["N", "4c", 0.0202, 0.25, 0.5013], ["Br", "4c", 0.0089, 0.25, 0.8269], ["Br", "4c", 0.0936, 0.25, 0.3286]], "relaxed_in": "r²SCAN+rVV10", "starting_structure": "a measured one from the Crystallography Open Database"}, "values": {"band_gap_eV": 4.52, "gap_type": "indirect", "valence_top_at": "Γ", "conduction_bottom_at": "near k = (0, 0.45, 0)", "least_direct_gap_eV": 4.64, "least_direct_gap_at": "near k = (0.14, 0, 0)", "band_gap_with_spin_orbit_eV": 4.52}, "ground_state": {"method": "r²SCAN+rVV10", "program": "dft", "energy_above_hull_meV_per_atom": 321, "band_gap_eV": 3.69, "magnetic_order": "none"}, "notes_on_the_results": {"notes": ["Spin–orbit coupling doesn't change the gap in r²SCAN on this structure, and so is taken not to change HSE06's."]}, "run_times": {"this_property": ["HSE06 single point with band energies (44 atoms, 12 k-points, bands at 9 k-points): 23 s on 16 vCPUs (AMD EPYC).", "r²SCAN single point (44 atoms, 18 k-points): 36 s on 4 vCPUs (Intel Xeon).", "r²SCAN single point (44 atoms, 60 k-points): 24 s on 16 vCPUs (Intel Xeon).", "r²SCAN single point with band energies, 3 runs (44 atoms, 18 k-points): from 12 s (bands at 7 k-points) to 28 s (bands at 29 k-points) on 16 vCPUs (Intel Xeon), summing to 64 s.", "r²SCAN+SOC single point with band energies (44 atoms, 18 k-points, with a search for the band edges over many further k-points): 32 s on 16 vCPUs (AMD EPYC).", "Together these used 41 vCPU-minutes.", "Of these, the runs added for a study of the band edges with spin–orbit coupling (methods run: r²SCAN, r²SCAN+SOC) used 34 vCPU-minutes.", "A calculation may also rest on runs that weren't added for it."]}}